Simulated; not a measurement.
{"series": "F going under Al₃Ti(110)", "what_changes": "the coverage", "about": "These values are gathered from the members' own records, and the series may have further members that aren't given here. A pair of members is compared in the methods that have both. The methods disagree on it if two put it in opposite orders, each by more than any stated margin, and it's otherwise too close to tell if one is within that margin. Signs are counted likewise. A percentage is null where the mean size is within the margin. Agreement between methods doesn't show that they're right.", "quantities": [{"quantity": "the shallow state's energy over that on the face, in eV", "methods_and_checks": ["Plane-wave PAW DFT in VASP 6.6.1, with its usual datasets at 450 eV. rev-vdW-DF2 made the structures, from the proposals of the learned potential PET-MAD. RPBE, BEEF-vdW and r²SCAN+rVV10 are single points on those, with all lengths scaled to each one's own lattice. The face is an ideal one, in a small cell with no other defect, and energies are electronic unless they say otherwise. The shallow zone is the first 2 to 3 Å under the face, and the deep one the next as many. The values are for one atom going under, while any others stay on the face. Our check against measurements, mostly quoted ones, had only lone atoms in pure metals, with no halogen and only two on a lattice site. It added the interstitials' zero-point energies. For the deepest H's energy against the enthalpy of solution in the bulk, in 14 cases (H), rev-vdW-DF2 was off by a mean 0.11 eV (24% of their mean size), and by 21% in the changes between them, which met our mark. The first figure is 42% in RPBE, 52% in BEEF-vdW and 23% in r²SCAN+rVV10. For the face's state against the deepest, beside the enthalpy of segregation, in 15 cases (C, S, Si and H), rev-vdW-DF2 was off by a mean 0.29 eV (23% of their mean size), and by 56% in the changes between them, which missed our mark. The first figure is 25% in RPBE, 25% in BEEF-vdW and 30% in r²SCAN+rVV10. Those on a lattice site were off by 0.70 eV (50%) and 0.75 eV (79%), against measurements that we had marked beforehand as weak. For the barriers against measured ones, most of which are of diffusion in the bulk and were set beside the inner hop's, in 15 cases (C, H, N and O), rev-vdW-DF2 was off by a mean 0.24 eV (18% of their mean size), and by 34% in the changes between them, which missed our mark. The first figure is 17% in RPBE, 19% in BEEF-vdW and 19% in r²SCAN+rVV10."], "members": [{"member": "1.4 on each nm²", "note": "The top before the shallow state may be too high, as another route couldn't be settled in DFT. The search hadn't ended after 170 DFT calculations.", "rev-vdW-DF2": 1.9, "RPBE": 2.15, "BEEF-vdW": 2.13, "r²SCAN+rVV10": 2.09}, {"member": "5.7 on each nm²", "note": "The top before the shallow state may be too high, as another route couldn't be settled in DFT. The search hadn't ended after 170 DFT calculations.", "rev-vdW-DF2": 1.69, "RPBE": 1.77, "BEEF-vdW": 1.8, "r²SCAN+rVV10": 1.81}], "agreement": {"margin": 0.05, "all methods": {"on_each_member's_sign": {"agree": 2, "disagree": 0}, "on_each_pair's_order": {"agree": 1, "disagree": 0}}, "RPBE against rev-vdW-DF2": {"on_each_member's_sign": {"agree": 2, "disagree": 0}, "on_each_pair's_order": {"agree": 1, "disagree": 0}, "mean_difference": 0.165, "mean_absolute_difference_as_percent_of_the_mean_size": 9.2, "mean_absolute_difference_in_changes_between_members_as_percent_of_their_mean_size": 81.0}, "BEEF-vdW against rev-vdW-DF2": {"on_each_member's_sign": {"agree": 2, "disagree": 0}, "on_each_pair's_order": {"agree": 1, "disagree": 0}, "mean_difference": 0.17, "mean_absolute_difference_as_percent_of_the_mean_size": 9.5, "mean_absolute_difference_in_changes_between_members_as_percent_of_their_mean_size": 57.1}, "r²SCAN+rVV10 against rev-vdW-DF2": {"on_each_member's_sign": {"agree": 2, "disagree": 0}, "on_each_pair's_order": {"agree": 1, "disagree": 0}, "mean_difference": 0.155, "mean_absolute_difference_as_percent_of_the_mean_size": 8.6, "mean_absolute_difference_in_changes_between_members_as_percent_of_their_mean_size": 33.3}}}, {"quantity": "the deep state's energy over that on the face, in eV", "methods_and_checks": ["Plane-wave PAW DFT in VASP 6.6.1, with its usual datasets at 450 eV. rev-vdW-DF2 made the structures, from the proposals of the learned potential PET-MAD. RPBE, BEEF-vdW and r²SCAN+rVV10 are single points on those, with all lengths scaled to each one's own lattice. The face is an ideal one, in a small cell with no other defect, and energies are electronic unless they say otherwise. The shallow zone is the first 2 to 3 Å under the face, and the deep one the next as many. The values are for one atom going under, while any others stay on the face. Our check against measurements, mostly quoted ones, had only lone atoms in pure metals, with no halogen and only two on a lattice site. It added the interstitials' zero-point energies. For the deepest H's energy against the enthalpy of solution in the bulk, in 14 cases (H), rev-vdW-DF2 was off by a mean 0.11 eV (24% of their mean size), and by 21% in the changes between them, which met our mark. The first figure is 42% in RPBE, 52% in BEEF-vdW and 23% in r²SCAN+rVV10. For the face's state against the deepest, beside the enthalpy of segregation, in 15 cases (C, S, Si and H), rev-vdW-DF2 was off by a mean 0.29 eV (23% of their mean size), and by 56% in the changes between them, which missed our mark. The first figure is 25% in RPBE, 25% in BEEF-vdW and 30% in r²SCAN+rVV10. Those on a lattice site were off by 0.70 eV (50%) and 0.75 eV (79%), against measurements that we had marked beforehand as weak. For the barriers against measured ones, most of which are of diffusion in the bulk and were set beside the inner hop's, in 15 cases (C, H, N and O), rev-vdW-DF2 was off by a mean 0.24 eV (18% of their mean size), and by 34% in the changes between them, which missed our mark. The first figure is 17% in RPBE, 19% in BEEF-vdW and 19% in r²SCAN+rVV10."], "members": [{"member": "1.4 on each nm²", "note": "The top before the shallow state may be too high, as another route couldn't be settled in DFT. The search hadn't ended after 170 DFT calculations.", "rev-vdW-DF2": 2.18, "RPBE": 2.43, "BEEF-vdW": 2.45, "r²SCAN+rVV10": 2.39}, {"member": "5.7 on each nm²", "note": "The top before the shallow state may be too high, as another route couldn't be settled in DFT. The search hadn't ended after 170 DFT calculations.", "rev-vdW-DF2": 2.41, "RPBE": 2.5, "BEEF-vdW": 2.55, "r²SCAN+rVV10": 2.7}], "agreement": {"margin": 0.05, "all methods": {"on_each_member's_sign": {"agree": 2, "disagree": 0}, "on_each_pair's_order": {"agree": 1, "disagree": 0}}, "RPBE against rev-vdW-DF2": {"on_each_member's_sign": {"agree": 2, "disagree": 0}, "on_each_pair's_order": {"agree": 1, "disagree": 0}, "mean_difference": 0.17, "mean_absolute_difference_as_percent_of_the_mean_size": 7.4, "mean_absolute_difference_in_changes_between_members_as_percent_of_their_mean_size": 69.6}, "BEEF-vdW against rev-vdW-DF2": {"on_each_member's_sign": {"agree": 2, "disagree": 0}, "on_each_pair's_order": {"agree": 1, "disagree": 0}, "mean_difference": 0.205, "mean_absolute_difference_as_percent_of_the_mean_size": 8.9, "mean_absolute_difference_in_changes_between_members_as_percent_of_their_mean_size": 56.5}, "r²SCAN+rVV10 against rev-vdW-DF2": {"on_each_member's_sign": {"agree": 2, "disagree": 0}, "on_each_pair's_order": {"agree": 1, "disagree": 0}, "mean_difference": 0.25, "mean_absolute_difference_as_percent_of_the_mean_size": 10.9, "mean_absolute_difference_in_changes_between_members_as_percent_of_their_mean_size": 34.8}}}, {"quantity": "the barrier from the face to the shallow state, in eV", "methods_and_checks": ["Plane-wave PAW DFT in VASP 6.6.1, with its usual datasets at 450 eV. rev-vdW-DF2 made the structures, from the proposals of the learned potential PET-MAD. RPBE, BEEF-vdW and r²SCAN+rVV10 are single points on those, with all lengths scaled to each one's own lattice. The face is an ideal one, in a small cell with no other defect, and energies are electronic unless they say otherwise. The shallow zone is the first 2 to 3 Å under the face, and the deep one the next as many. The values are for one atom going under, while any others stay on the face. Our check against measurements, mostly quoted ones, had only lone atoms in pure metals, with no halogen and only two on a lattice site. It added the interstitials' zero-point energies. For the deepest H's energy against the enthalpy of solution in the bulk, in 14 cases (H), rev-vdW-DF2 was off by a mean 0.11 eV (24% of their mean size), and by 21% in the changes between them, which met our mark. The first figure is 42% in RPBE, 52% in BEEF-vdW and 23% in r²SCAN+rVV10. For the face's state against the deepest, beside the enthalpy of segregation, in 15 cases (C, S, Si and H), rev-vdW-DF2 was off by a mean 0.29 eV (23% of their mean size), and by 56% in the changes between them, which missed our mark. The first figure is 25% in RPBE, 25% in BEEF-vdW and 30% in r²SCAN+rVV10. Those on a lattice site were off by 0.70 eV (50%) and 0.75 eV (79%), against measurements that we had marked beforehand as weak. For the barriers against measured ones, most of which are of diffusion in the bulk and were set beside the inner hop's, in 15 cases (C, H, N and O), rev-vdW-DF2 was off by a mean 0.24 eV (18% of their mean size), and by 34% in the changes between them, which missed our mark. The first figure is 17% in RPBE, 19% in BEEF-vdW and 19% in r²SCAN+rVV10."], "members": [{"member": "1.4 on each nm²", "note": "The top before the shallow state may be too high, as another route couldn't be settled in DFT. The search hadn't ended after 170 DFT calculations.", "rev-vdW-DF2": 2.3, "RPBE": 2.51, "BEEF-vdW": 2.53, "r²SCAN+rVV10": 2.55}, {"member": "5.7 on each nm²", "note": "The top before the shallow state may be too high, as another route couldn't be settled in DFT. The search hadn't ended after 170 DFT calculations.", "rev-vdW-DF2": 2.22, "RPBE": 2.28, "BEEF-vdW": 2.34, "r²SCAN+rVV10": 2.43}], "agreement": {"margin": 0.05, "all methods": {"on_each_member's_sign": {"agree": 2, "disagree": 0}, "on_each_pair's_order": {"agree": 1, "disagree": 0}}, "RPBE against rev-vdW-DF2": {"on_each_member's_sign": {"agree": 2, "disagree": 0}, "on_each_pair's_order": {"agree": 1, "disagree": 0}, "mean_difference": 0.135, "mean_absolute_difference_as_percent_of_the_mean_size": 6.0, "mean_absolute_difference_in_changes_between_members_as_percent_of_their_mean_size": 187.5}, "BEEF-vdW against rev-vdW-DF2": {"on_each_member's_sign": {"agree": 2, "disagree": 0}, "on_each_pair's_order": {"agree": 1, "disagree": 0}, "mean_difference": 0.175, "mean_absolute_difference_as_percent_of_the_mean_size": 7.7, "mean_absolute_difference_in_changes_between_members_as_percent_of_their_mean_size": 137.5}, "r²SCAN+rVV10 against rev-vdW-DF2": {"on_each_member's_sign": {"agree": 2, "disagree": 0}, "on_each_pair's_order": {"agree": 1, "disagree": 0}, "mean_difference": 0.23, "mean_absolute_difference_as_percent_of_the_mean_size": 10.2, "mean_absolute_difference_in_changes_between_members_as_percent_of_their_mean_size": 50.0}}}]}